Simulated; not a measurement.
{"formula": "TlCuMnCl6", "space_group": "C2", "property": "electric field gradients and quadrupole couplings", "method": {"name": "r²SCAN+U+rVV10 (U = 3 eV on Cu and 1.7 eV on Mn)", "program": "dft", "known_error": "In our tests on 74 crystals, none a known magnet or with a U, 83 quadrupole couplings lay typically 10% from the measured ones, but small ones can be far off, and in four salts with nearly degenerate d orbitals Fe's Mössbauer splittings were mostly 1.6 to 3 times too large."}, "notes": ["The gradients are for atoms at rest. Vzz is the tensor's principal value of largest size. A coupling is the size of eQVzz/h, for the isotope's tabulated quadrupole moment Q (Stone, IAEA, INDC(NDS)-0833, 2021). A site's number counts its element's sites in the structure's order.", "Spin–orbit coupling is left out, which can move the gradients at and beside Tl. In our tests it moved some heavy elements' by next to nothing, and Bi's in Bi₂Se₃ by over half.", "We haven't compared a gradient at Tl with measurement, so the known error doesn't cover it.", "The gradients are those of the magnetic state, whose order, uneven filling of the orbitals or slight distortion can give a site a gradient or an asymmetry that the structure's symmetry forbids. Where it makes a site's atoms differ, the largest is given. An NQR line leaves out the hyperfine field of that order, which would split it.", "The remaining notes are on the crystal's structure and ground state.", "In our tests on five chlorides and bromides, the gap in r²SCAN with a U was up to 1.5 eV too narrow.", "r²SCAN+U+rVV10 can choose the wrong magnetic order, or give one to a crystal that really has none.", "Where Cu is beyond divalent, the gap and the moments can be false: r²SCAN with a U gave both to LaCuO₃, whose films are paramagnetic metals (Wang et al., arXiv:2504.07369, 2025)."], "caution": "Some of these results are doubtful; see the notes after them.", "values": {"sites": {"Tl": {"Vzz_1e21_V_per_m2": -8.04, "asymmetry": 0.53}, "Cu": {"Vzz_1e21_V_per_m2": -15.2, "asymmetry": 0.02, "Vzz_axis": "at 85° to its shortest bond (to Cl)", "isotope": "63Cu", "quadrupole_coupling_size_MHz": 80.6, "highest_NQR_line_MHz": 40.3}, "Mn": {"Vzz_1e21_V_per_m2": -1.6, "asymmetry": 0.23, "isotope": "55Mn", "quadrupole_coupling_size_MHz": 12.8, "highest_NQR_line_MHz": 3.79}, "Cl1": {"Vzz_1e21_V_per_m2": -12.8, "asymmetry": 0.52, "isotope": "35Cl", "quadrupole_coupling_size_MHz": 25.3, "highest_NQR_line_MHz": 13.2}, "Cl2": {"Vzz_1e21_V_per_m2": 15.3, "asymmetry": 0.36, "isotope": "35Cl", "quadrupole_coupling_size_MHz": 30.2, "highest_NQR_line_MHz": 15.4}, "Cl3": {"Vzz_1e21_V_per_m2": -11.7, "asymmetry": 0.94, "isotope": "35Cl", "quadrupole_coupling_size_MHz": 23.0, "highest_NQR_line_MHz": 13.1}}}, "structure": {"cell": {"a": 6.69, "b": 10.34, "c": 6.849, "beta": 94.88}, "sites": [["Tl", "2a", 0, 0, 0], ["Cu", "2b", 0, 0.6822, 0.5], ["Mn", "2b", 0, 0.3433, 0.5], ["Cl", "4c", 0.1163, 0.5137, 0.7048], ["Cl", "4c", 0.1592, 0.1974, 0.7101], ["Cl", "4c", 0.1761, 0.8289, 0.6911]], "relaxed_in": "r²SCAN+U+rVV10 (U = 3 eV on Cu and 1.7 eV on Mn)", "starting_structure": "a calculated one from the Alexandria database"}, "ground_state": {"method": "r²SCAN+U+rVV10", "program": "dft", "energy_above_hull_meV_per_atom": 81, "magnetic_order": "ferromagnetic"}, "notes_on_the_results": {"notes": ["By Löwdin's projections, Cu's d orbitals hold 9.42 electrons, and dxy + dx²−y² − (dxz + dyz)/2 − dz² is −0.54, with z along the axis of Vzz. These counts move charge from anions to cations, so they compare only between sites with like neighbours, and to about 0.03 electron. A positive imbalance makes Vzz more positive, but uneven p orbitals, which aren't counted, often outweigh it.", "Where the asymmetry is near 1, Vzz's sign and axis say little.", "The remaining notes are on the crystal's structure and ground state.", "The electrons with a U may settle in several states, and this is the lowest that a search found in this cell."]}, "run_times": {"this_property": ["r²SCAN+U+rVV10 single point with electric field gradients (9 atoms, 192 k-points, spin-polarised): 44 s on 16 vCPUs (Intel Xeon).", "r²SCAN+U+rVV10 single point (9 atoms, 192 k-points, spin-polarised): 67 s on 16 vCPUs (Intel Xeon).", "Together these used 30 vCPU-minutes."]}}